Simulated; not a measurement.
{"film": "amorphous In–Ga–Zn oxide (In:Ga:Zn = 3:1:1)", "defect": "one added H", "method": "Plane-wave PAW DFT in VASP 6.6.1, with the potentials In_d, Ga_d_GW, Zn, O and H, at 450 eV, in a periodic amorphous cell of about 72 metal atoms, made self-consistent at the one k-point (¼, ¼, ¼). Each run begins with a rough one in PBEsol, which in a charged cell gives a BRMIX warning, as it starts from neutral atoms. Every run is a single point at a structure that r²SCAN relaxed in our DFT code, in a cell that a learned potential had quenched. A defect's structure is a minimum from a search about one site. It needn't be the lowest there, nor its charge the stable one. The cell has one defect for about 100 O, and a uniform background cancels any charge. Its O are matched to the perfect film's by the least movement, which also names any vacant site, and a distance from the defect is from the nearest of that site and its H. r²SCAN and LAK are meta-GGAs, and HSE06 is a screened hybrid. A shift is a core electron's binding energy, as XPS sees it, less its element's mean in the perfect cell. An initial-state shift has no hole, and is that of the depth of r²SCAN's 1s level, for the metals too. A shift with the hole comes from the cost in total energy of taking an electron from one atom's O 1s, In 3d, Ga 2p or Zn 2p shell and out of the cell, while the valence electrons relax, without spin, and the atoms and the other core electrons are held. That cost less the 1s level's depth is set against its mean over eight O, or two atoms of that metal, drawn at random from the perfect cell, and the difference is added to the initial-state shift. A defect's cell is aligned with the perfect one on the levels of the half of the atoms that lie furthest from the defect. The atoms described are any hydroxyl's O, the nearest metal to any H on metal and, where electrons are trapped, the nearby metal or pair of metals whose spheres gain most s electrons in r²SCAN. Beside an H, those must also match the metals that hold the electrons in our DFT code. If that leaves no O or no metal, the most changed one is added, which is that within 4 Å whose 1s level the defect moves most, up or down. In, Ga and Zn count as bonded to O within 2.65, 2.35 and 2.5 Å, and to H within 2.45, 2.2 and 2.25, and H to O within 1.3.", "film's_making": "The film is modelled by 8 cubic, periodic and stoichiometric cells of 168 atoms, with no surface and no hydrogen of their own. A learned potential cooled each from a melt, at 10 K/ps from 1,900 to 700 K, at no pressure. r²SCAN relaxed the cells to zero pressure, though a cube keeps a shear stress of about 1 GPa, and aged them: it put a vacancy (neutral, and +2) or a proton at each O, or a hydride beside each metal atom, relaxed, undid that and relaxed again, and kept any form that was over 0.04 eV lower with no O–O or metal–metal bond. A wider search can still find lower ones. A sputtered or ALD film isn't made so, and its structure may differ.", "known_errors": "An initial-state shift can have the wrong sign beside a defect: in our first 450 or so defects, r²SCAN's hole added 0.4 to 1.0 eV at a hydroxyl, and took 0.3 to 1.0 eV from a metal with trapped electrons, 0.2 ± 0.1 from a hydride's metal and 0.1 ± 0.2 from an O beside a vacancy. Beside a charged defect that was alone, with no free carriers, the shifts would be roughly 0.2 eV higher for each positive charge and lower for each negative one, which can be 100% of them, and that isn't added. The few drawn atoms leave the zero of the shifts with a hole unsure by about 0.04 eV, or 8% of a shift of 0.5 eV. In five defects' cells, a cutoff of 600 eV or four k-points moved r²SCAN's shifts by at most 0.01 eV, or 2% of their mean size. Between gases, such shifts were within about 5% of those of PySCF with all electrons, though each metal had only two or three gases. No larger cell was tried, and no second code has repeated a film.", "lab_check": "Against hydroxyls' measured O 1s shifts in eight crystalline hydroxides and oxyhydroxides, r²SCAN's were 14% (0.16 eV) off on average, mostly too small, which passes our bar of 25%. LAK's and HSE06's were 12% off. In amorphous InGaZnO₄, ZnGa₂O₄ and ZnAl₂O₄, seven separations of O 1s from a metal's line, less the same in that metal's own oxide, were 92% (0.23 eV) off in r²SCAN, which misses that bar, though the sources themselves scatter by 0.1 to 0.3 eV. The shifts of metal–metal bonds in GaSe and InSe had the right sign and were 33% too small, but are too few for a test. No shift at a vacancy or a hydride was checked.", "series": "XPS shifts: added H atoms in amorphous In–Ga–Zn oxide (In:Ga:Zn = 3:1:1)", "cell": {"name": "cell 6, site 152", "atoms_with_no_defect": "In42 Ga14 Zn14 O98", "side_Å": 13.04, "film's_density_g/cm³": 6.27}, "charge": "−1", "hydrogen_is": "a hydroxyl", "atoms_within_4_Å_of_the_defect_or_described_below,_by_their_numbers_in_this_cell,_xyz_in_Å": "H 168: 0.00 0.00 0.00; O 117: 0.41 -0.16 -0.86; O 133: -0.43 -1.87 1.02; O 152: -1.47 1.22 1.48; Zn 66: 0.25 -2.26 -0.88; Zn 68: -1.57 -0.62 2.09; In 17: 2.62 -0.18 -0.79; In 25: -0.41 2.77 0.63; In 30: 0.32 1.43 -2.51; O 150: -1.73 2.18 -1.10; In 34: -2.91 0.62 -0.35; O 128: 0.94 2.98 -0.99; O 129: 2.91 -1.59 0.87; In 29: 1.37 -2.51 1.95; O 92: -3.27 -0.78 1.15; O 97: 2.44 -2.07 -1.71; O 162: 2.37 0.78 -2.71; O 155: -0.87 -2.73 -2.36; O 131: -0.96 0.22 -3.58; O 165: 1.62 1.58 2.97; In 40: 2.96 2.45 -0.24", "about_this_form": ["A wider search in r²SCAN has since found a lower form at this site and charge.", "Its H is bonded as at charge +1, and metals nearby trap the two further electrons. Except in Ga-rich films with no In, such forms nearly always lie over their site's form at +1 in HSE06, even with the Fermi level at the conduction edge.", "The film doesn't go back once this defect is undone, so its changes include a lasting rearrangement."], "atoms": [{"line": "O 1s of atom 117", "is": "a hydroxyl's O", "neighbours_(and_how_many_O_each_metal_has)": "Zn at 2.10 Å (5 O), In at 2.21 Å (4 O), In at 2.30 Å (6 O); H at 0.968 Å", "from_the_defect_Å": 0.97, "in_the_perfect_film": "Zn at 1.91 Å (3 O), In at 2.07 Å (4 O), In at 2.12 Å (5 O)", "moved_from_there_Å": 0.23, "initial-state_shift_in_r²SCAN_eV": 1.07, "of_which_the_change_from_the_perfect_film_eV": 1.19, "shift_with_the_hole_eV": {"r²SCAN": 1.71, "LAK": 1.84, "HSE06": 1.7}}, {"line": "In 3d of atom 40", "is": "a metal with a share of the trapped electrons", "neighbours": "O at 2.03, 2.10 and 2.21 Å; nearest metal In at 2.71 Å", "from_the_defect_Å": 3.85, "in_the_perfect_film": "O at 2.01, 2.10, 2.12, 2.17 and 2.21 Å; nearest metal Ga at 3.01 Å", "moved_from_there_Å": 0.5, "s_electrons_gained_in_r²SCAN": 0.15, "initial-state_shift_in_r²SCAN_eV": 0.31, "of_which_the_change_from_the_perfect_film_eV": 0.45, "shift_with_the_hole_eV": {"r²SCAN": -0.27, "LAK": -0.31, "HSE06": -0.29}}, {"line": "In 3d of atom 17", "is": "a metal with a share of the trapped electrons", "neighbours": "O at 2.11, 2.16, 2.20 and 2.21 Å; nearest metal In at 2.71 Å", "from_the_defect_Å": 2.74, "in_the_perfect_film": "O at 1.99, 2.04, 2.07 and 2.10 Å; nearest metal Zn at 3.02 Å", "moved_from_there_Å": 0.38, "s_electrons_gained_in_r²SCAN": 0.09, "initial-state_shift_in_r²SCAN_eV": 0.41, "of_which_the_change_from_the_perfect_film_eV": 0.47, "shift_with_the_hole_eV": {"r²SCAN": -0.12, "LAK": -0.16, "HSE06": -0.16}}], "other_atoms_within_4_Å": {"columns": "the atom (and its neighbours), its distance from the defect in Å, its initial-state shift in r²SCAN, and the change in that from the perfect film, in eV", "rows": ["O 133 (InZn3) 2.17 0.33 -0.22", "O 152 (In2Zn2) 2.41 0.21 0.23", "Zn 66 (5 O, was 3 O) 2.44 0.57 -0.39", "Zn 68 (4 O) 2.69 -0.09 0.03", "In 25 (5 O, was 6 O) 2.87 0.47 0.30", "In 30 (6 O, was 5 O) 2.91 0.11 0.16", "O 150 (In3Zn) 2.99 -0.20 0.02", "In 34 (5 O) 3.00 0.00 0.10", "O 128 (In4) 3.28 0.53 0.37", "O 129 (In3Ga, was In3) 3.43 0.37 0.14", "In 29 (6 O) 3.46 0.20 0.14", "O 92 (InZn2) 3.55 -0.58 0.08", "O 97 (In2GaZn, was In2Ga) 3.63 0.16 0.33", "O 162 (In3) 3.69 -0.55 -0.24", "O 155 (In2GaZn) 3.71 0.41 -0.23", "O 131 (In3) 3.71 -0.66 -0.08", "O 165 (Ga2, was In2Ga) 3.73 -0.51 -0.73"]}, "initial-state_shifts_in_r²SCAN_of_the_cell's_97_O_other_than_a_hydroxyl's": {"mean_change_from_the_perfect_film_of_the_11_within_4_Å_eV": -0.03, "greatest_eV": {"here": 0.78, "at_the_same_sites_in_the_perfect_film": 0.77}, "number_over_+0.8_eV": {"here": 0, "at_the_same_sites_in_the_perfect_film": 0}}, "rough_addition_to_the_shifts_beside_the_defect_if_it_were_alone,_with_no_background_or_free_carriers,_as_a_point_charge_in_the_film's_calculated_static_permittivity_eV": -0.19, "mean_seconds_for_one_hole_on_16_vCPUs,_with_the_last_two_starting_from_r²SCAN's_orbitals": {"the start in PBEsol": 322, "r²SCAN": 504, "LAK": 594, "HSE06": 2837}, "run_times": ["r²SCAN ground state, with core levels and field gradients, in VASP, 2 runs (168 to 169 atoms): 790 to 889 s each on 16 vCPUs (AMD EPYC, Intel Xeon).", "single points with a core hole in r²SCAN, then LAK, then HSE06, in VASP, 3 runs (169 atoms): 4,024 to 4,454 s each on 16 vCPUs (AMD EPYC, Intel Xeon).", "LAK ground state, with core levels and field gradients, in VASP (169 atoms): 1,021 s on 16 vCPUs (AMD EPYC).", "HSE06 ground state, with core levels and field gradients, in VASP (169 atoms): 3,575 s on 16 vCPUs (AMD EPYC)."]}